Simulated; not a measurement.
{"formula": "Rb2Pt(CN)4", "space_group": "Imma", "property": "point defect", "of": {"defect": "interstitial Rb"}, "method": {"name": "HSE06 supercell at one k-point, with the atoms held where r²SCAN left them after a search in PBEsol, and corrected for its size", "program": "VASP 6.6.1, with our DFT code for the band gap and the permittivities, and pydefect 0.10.1 for the correction"}, "notes": ["Charges from +1 to −1 were calculated, in a supercell of 66 atoms whose images lie 11.2 Å apart. There, at one mean-value k-point, away from Γ, VASP relaxed six defect structures with PBEsol, and then, with r²SCAN, the best at each charge that the defect held. A relaxation stops, often at its first step in the second functional, once it is predicted to gain under 4 meV more in the first or 8 meV in the second, and that gain is counted. One that runs out of steps may have up to 50 meV left. The size correction (after Kumagai and Oba) uses a static permittivity of 4.6 to 5.6 by axis.", "Only its likeliest places were calculated, so a lower one may have been missed. Only the nearest neighbours are listed, so longer bonds may be left out.", "In such a compound of Pt, HSE06's gap may be too wide as well as too narrow, and the levels' depths err with it.", "The remaining notes are on the crystal's structure and ground state.", "The gap in r²SCAN is typically 20 to 30% too narrow, by our tests.", "With spin–orbit coupling a gap in r²SCAN is usually too narrow, so it needn't be nearer the real one than the gap without."], "caution": "Some of these results are doubtful; see the notes after them.", "structure": {"cell": {"a": 7.435, "b": 11.167, "c": 11.184}, "sites": [["Rb", "4a", 0, 0, 0], ["Rb", "4e", 0, 0.25, 0.7221], ["Pt", "4c", 0.25, 0.25, 0.25], ["C", "8g", 0.25, 0.0727, 0.25], ["C", "8i", 0.2373, 0.25, 0.0733], ["N", "8g", 0.25, 0.5315, 0.25], ["N", "8i", 0.2206, 0.25, 0.9699]], "relaxed_in": "r²SCAN", "starting_structure": "a measured one from the Crystallography Open Database"}, "values": {"host_band_gap_eV": 3.48, "stable_charges": [1, 0], "further_charges_may_be_stable": true, "transition_levels": [{"charges": "+1/0", "above_valence_band_eV": null, "below_conduction_band_eV": null}]}, "ground_state": {"method": "r²SCAN", "program": "our DFT code", "energy_above_hull_meV_per_atom": 0, "magnetic_order": "none"}, "notes_on_the_results": {"notes": ["VASP then ran HSE06 on two of the defect's structures and on the perfect cell, with the atoms held. Those are the states that were stable in r²SCAN or might become so, and the hybrid hasn't tested any other charge. The valence-band top is the perfect cell's highest level, moved by r²SCAN's step from its k-point to the true top, and the gap of 3.5 eV is HSE06's by our DFT code. These values leave out spin–orbit coupling, which narrows the ground state's gap by 0.19 eV.", "As the Fermi level rises through the gap, the defect's charge goes from +1 to 0. (+1/0) isn't settled: at a charge of 0, no state was found that holds its electron, but with a calculated band mass of 0.65 free-electron masses that would be bound too tightly for a hydrogen-like model. It isn't known whether the defect can turn negative.", "Counting from the valence-band top, the study from r²SCAN's energies, in the same gap, has (+1/0) not settled.", "At a charge of +1, it has 8 N at 3.19 to 3.32 Å and 8 C at 3.42 to 3.47 Å.", "In HSE06 some of the charge is in a band at a charge of 0, so that state is left out.", "These further numbers aren't settled. A state at a charge of 0 isn't counted, since some of the charge is in a band. If it is counted, then by HSE06's own states, at +1 and 0, (+1/0) lies 0.15 eV below the conduction-band bottom. The energy of so spread an electron depends on the cell. At its one k-point, the perfect crystal's lowest empty level lies 0.27 eV above the conduction-band bottom, and the electron gains up to 0.09 eV by exchange with itself."], "on_the_method": {"known_error": "This sort of defect wasn't checked systematically, but donors' levels deeper than 0.1 eV were 0.3 eV from measured ones on average, and anion vacancies' 0.5 eV."}}, "run_times": {"this_property": ["Our DFT code, HSE06 single point with band energies (22 atoms, 3×3×3 k-mesh, bands at 1 k-point): 1.8 min on 16 vCPUs (AMD EPYC).", "Our DFT code, r²SCAN single point with band energies (22 atoms, 45 k-points, bands at 4 k-points): 14 s on 4 vCPUs (AMD EPYC).", "Our DFT code, r²SCAN DFPT Γ-point phonons, permittivity and Born charges with their ground state (22 atoms, 32 k-points, further k-points of its own for the field's response): 7 s on one H100 GPU.", "pydefect, finite-size charge corrections, 7 runs: 2 to 3 s each on 4 vCPUs (AMD EPYC), summing to 18 s.", "Its runs, timed or not, include those on the perfect crystal, and the semilocal search for the defect's structures."]}}